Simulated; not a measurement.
{"formula": "CrV2Te2Se4", "space_group": "Pc", "property": "magnetic moments under pressure", "method": {"name": "r²SCAN+rVV10, from cells of slightly less and more volume with the shape and atoms relaxed, at 0 K", "program": "dft", "known_error": "In our tests of r²SCAN on three strongly magnetic metals, the net moment's fall with pressure was within 12% of the measured one in two of them, but three times too small in YFe₂, and in 29 crystals whose d ln m/d ln V was 1 or more, another meta-GGA found no magnetic order in half, and typically differed by a factor of two in the rest."}, "notes": ["Its molecules, chains or layers are only weakly bound to one another, so the modulus, and any slope per GPa, is rough.", "The values leave out spin–orbit coupling.", "The remaining notes are on the crystal's structure and ground state.", "Without a U, r²SCAN+rVV10 can turn an insulating sulfide or selenide with moments into a metal, as r²SCAN did GaV₄S₈ in our tests, though most such metals had no gap in HSE06 either.", "r²SCAN+rVV10 can give a metal moments that are too large, or that the real one lacks, and can choose the wrong order."], "values": {"log_moment_slope_with_log_volume": 0.59, "hydrostatic_bulk_modulus_GPa": 32.5}, "structure": {"cell": {"a": 20.096, "b": 3.417, "c": 5.847, "beta": 95.75}, "sites": [["Cr", "2a", 0, 0.245, 0], ["V", "2a", 0.3413, 0.2541, 0.4451], ["V", "2a", 0.6574, 0.2541, 0.2238], ["Te", "2a", 0.0922, 0.2496, 0.3681], ["Te", "2a", 0.9079, 0.2495, 0.3043], ["Se", "2a", 0.2632, 0.2481, 0.085], ["Se", "2a", 0.4191, 0.2482, 0.1389], ["Se", "2a", 0.5796, 0.2481, 0.5299], ["Se", "2a", 0.7355, 0.2481, 0.584]], "relaxed_in": "r²SCAN+rVV10", "starting_structure": "a calculated one from the Alexandria database"}, "ground_state": {"method": "r²SCAN+rVV10", "program": "dft", "energy_above_hull_meV_per_atom": 174, "magnetic_order": "antiferromagnetic"}, "notes_on_the_results": {"notes": ["With 2% less and more volume (steps of 0.02 in ln V), and the shape and atoms relaxed, in the same magnetic order, the pressure changes by +0.72 and −0.58 GPa, which is a bulk modulus of 32.5 GPa. Each 1% of volume changes a by 0.69%, b by 0.18% and c by 0.13%, and the angles too.", "The integral of the spin density's size, which is 0.63 μB per atom, changes by −1.26% when squeezed and by +1.10% when stretched, so d ln m/d ln V is 0.59.", "The remaining notes are on the crystal's structure and ground state.", "The crystal's structure is within 0.1 Å of space group R3m.", "The crystal's relaxation began in space group P3m1 with 9 atoms in the primitive cell, and didn't keep that symmetry."]}, "run_times": {"this_property": ["r²SCAN+rVV10 relaxation in a fixed cell, 9 runs (36 atoms, 112 k-points, spin-polarised): from 4.3 min (3 steps) to 9.1 min (5 steps) on 16 vCPUs (AMD EPYC), summing to 58 min."]}}